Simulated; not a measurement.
{"formula": "Rb3P2Br9", "space_group": "P-3m1", "property": "band gap", "method": {"name": "HSE06, without phonons or spin–orbit coupling, but for the values that name the coupling", "program": "dft", "known_error": "In our tests on 150 semiconductors to which it gave 1 to 4 eV, HSE06 missed the measured gap by 0.3 eV on average, and was up to about 1 eV too narrow in ionic ones."}, "structure": {"cell": {"a": 7.41, "c": 9.08}, "sites": [["Rb", "1a", 0, 0, 0], ["Rb", "2d", "1/3", "2/3", 0.3176], ["P", "2d", "1/3", "2/3", 0.8102], ["Br", "3e", 0.5, 0, 0], ["Br", "6i", 0.175, 0.825, 0.6678]], "relaxed_in": "r²SCAN+rVV10", "starting_structure": "a calculated one, made by putting other elements into a structure from the Materials Project or the Crystallography Open Database and relaxing it with the learned potential PET-OMat"}, "values": {"band_gap_eV": 2.04, "gap_type": "direct", "valence_top_at": "Γ", "conduction_bottom_at": "Γ", "least_direct_gap_eV": 2.04, "band_gap_with_spin_orbit_eV": 2.02}, "ground_state": {"method": "r²SCAN+rVV10", "program": "dft", "energy_above_hull_meV_per_atom": 0, "band_gap_eV": 1.59, "magnetic_order": "none"}, "notes_on_the_results": {"notes": ["The gap with spin–orbit coupling is HSE06's, less the 0.02 eV that the coupling takes from the gap in r²SCAN on this structure."]}, "run_times": {"this_property": ["HSE06 single point with band energies (14 atoms, 18 k-points, bands at 2 k-points): 9 s on 16 vCPUs (AMD EPYC).", "r²SCAN single point, 2 runs (14 atoms): 6 s (18 k-points) and 18 s (100 k-points) on 4 vCPUs (Intel Xeon).", "r²SCAN single point with band energies, 2 runs (14 atoms, 18 k-points): 8 s (bands at 14 k-points) and 13 s (bands at 24 k-points) on 4 vCPUs (Intel Xeon).", "r²SCAN+SOC single point with band energies (14 atoms, 18 k-points, with a search for the band edges over many further k-points): 7 s on 16 vCPUs (Intel Xeon).", "Together these used 7.3 vCPU-minutes.", "Of these, the runs added for a study of the band edges with spin–orbit coupling (methods run: r²SCAN, r²SCAN+SOC) used 4.9 vCPU-minutes.", "A calculation may also rest on runs that weren't added for it."]}}